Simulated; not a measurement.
{"formula": "YCo2SiB", "space_group": "I4mm", "property": "orbital make-up of the electronic states", "method": {"name": "r²SCAN, with Löwdin's projections of the states", "program": "our DFT code", "known_error": "In our tests on 61 crystals, our DFT code and VASP agreed within 0.05 eV on a centre and 1 point on a share nine times in ten, but another choice of orbitals often changes a share by 10 to 60% of itself, and typically moves a centre by 0.1 eV, or by 0.3 for an early metal's d and 0.7 for a metal's p."}, "notes": ["Our DFT code projects the states on free atoms' orbitals, made orthogonal by Löwdin's method, and our own script averages over energy, so counts and shares are approximate.", "A shell's centre is the mean energy of the middle 80% of its filled states, over all its element's atoms, and its marks are the means around their 10% and 90% points. Its count includes its share of the bonds, so a formally empty shell has one too.", "Energies are from the Fermi level, and states are counted down to −12 eV, or −17 for Y 4d, Si 3p and B 2p. A shell may have gaps between its marks, so its centre is a mean and needn't be a level. Weight in a distant band can pull a mark far out, and the centre too.", "Densities of states are of both spins, and are converged to about 5%, except beside narrow peaks and in dips. Those at the Fermi level are averaged over about 0.1 eV, so beside a steep edge they take in its tail.", "The rest of the states lies in shells that aren't named, such as most elements' outer s, or in no orbital, as between the atoms. Most metals' empty p shells aren't projected on, so their neighbours' counts and shares take in part of that weight.", "The d shell of Y is wide enough to take in part of the neighbours' states, so its weight in the filled states and at the Fermi level can be too high.", "The remaining notes are on the crystal's structure and ground state.", "r²SCAN puts the magnetic metals Cr, Fe and Co too low in energy beside many of their compounds, so one that has been made can seem unstable, most of all where that element is among its competing phases."], "values": {"filled_shells": {"Y 4d": {"electrons_per_atom": 2.2, "centre_eV": -3.17, "lower_mark_eV": -8.2, "upper_mark_eV": -0.4}, "Co 3d": {"electrons_per_atom": 7.9, "centre_eV": -2.14, "lower_mark_eV": -4.1, "upper_mark_eV": -0.9}, "Si 3p": {"electrons_per_atom": 2.9, "centre_eV": -3.65, "lower_mark_eV": -6.2, "upper_mark_eV": -1.3}, "B 2p": {"electrons_per_atom": 2.6, "centre_eV": -3.36, "lower_mark_eV": -5.7, "upper_mark_eV": -1.5}}, "states_at_the_fermi_level_per_eV_per_atom": 0.4, "mean_states_per_eV_per_atom_in_ranges_from_the_fermi_level": {"−1.5 to 0 eV": 0.89, "−0.3 to 0 eV": 0.45, "0 to 0.3 eV": 0.37, "0 to 1.5 eV": 0.56}, "shares_at_the_fermi_level_percent": {"Co 3d": 46, "Y 4d": 28, "Si 3p": 11, "B 2p": 6, "the rest": 10}, "states_at_the_fermi_level_per_eV_per_atom_of_its_element": {"Y 4d": 0.55, "Co 3d": 0.46, "Si 3p": 0.22, "B 2p": 0.11}}, "structure": {"cell": {"a": 3.706, "c": 9.368}, "sites": [["Y", "2a", 0, 0, 0], ["Co", "4b", 0, 0.5, 0.2316], ["Si", "2a", 0, 0, 0.3635], ["B", "2a", 0, 0, 0.6315]], "relaxed_in": "r²SCAN", "starting_structure": "a calculated one from the Open Quantum Materials Database"}, "ground_state": {"method": "r²SCAN", "program": "our DFT code", "energy_above_hull_meV_per_atom": 72, "magnetic_order": "none"}, "notes_on_the_results": {"notes": ["Within 1.5 eV of the Fermi level the density of states, per eV and atom and averaged over about 0.1 eV, is highest (1.62) at −1.45 eV. It stays above half of that from −2.23 to −0.88 eV, which reaches beyond those 1.5 eV. Within 1.5 eV of the Fermi level it is lowest (0.36) at +0.20 eV."]}, "run_times": {"this_property": ["Our DFT code, r²SCAN single point with density of states (5 atoms, 10×10×10 k-mesh, 19×19×19 k-mesh for the density of states): 49 s on 4 vCPUs (AMD EPYC)."]}}